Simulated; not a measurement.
{"formula": "Sr2RhTaO6", "space_group": "I4/m", "property": "elastic stiffness", "method": {"name": "r²SCAN, from the stresses under small strains with the atoms relaxed, at 0 K", "program": "dft", "known_error": "In our tests of r²SCAN on semiconductors and insulators without moments, the bulk modulus was typically 6% from the measured one (167 crystals), and the shear modulus 4%, mostly too high (57)."}, "notes": ["The values leave out spin–orbit coupling.", "The remaining notes are on the crystal's structure and ground state.", "In our tests on compounds of Rh, Ir, Pd, Pt or Au with oxygen or a halogen, the gap in r²SCAN was typically 30 to 50% narrower than HSE06's, which may itself be too wide."], "caution": "Some of these results are doubtful; see the notes after them.", "structure": {"cell": {"a": 5.593, "c": 8.001}, "sites": [["Sr", "4d", 0, 0.5, 0.25], ["Rh", "2a", 0, 0, 0], ["Ta", "2b", 0, 0, 0.5], ["O", "4e", 0, 0, 0.2534], ["O", "8h", 0.2157, 0.2913, 0]], "relaxed_in": "r²SCAN", "starting_structure": "a calculated one, made by putting other elements into a structure from the Materials Project or the Crystallography Open Database and relaxing it with the learned potential PET-OMat"}, "values": {"bulk_modulus_GPa": null, "shear_modulus_GPa": null, "young_modulus_GPa": null, "poisson_ratio": null, "elastically_stable": null, "elastic_constants_GPa": null, "density_g_per_cm3": 7.37}, "ground_state": {"method": "r²SCAN", "program": "dft", "energy_above_hull_meV_per_atom": 0, "magnetic_order": "none"}, "notes_on_the_results": {"notes": ["A strain of about 1% moves atoms by up to 0.29 Å, too far for the stresses to be taken as linear in it, so there are no reliable elastic constants. The crystal is very soft along that motion, or unstable. Atoms of the site O2, counting that element's sites in the structure's order, move furthest, one of them roughly along [012], under the strain ε₃ = −1%, ε₄ = −1.5%, ε₆ = −1.5% (x along a and y in the plane of a and b).", "A linear fit to the stresses all the same gives, in GPa, C₁₁ = 288, C₁₂ = 140, C₁₃ = 128, C₃₃ = 288, C₄₄ = 34.0, C₆₆ = 101, C₁₆ = −4.8 (atoms relaxed under strains of about 1%, x along a and y in the plane of a and b). Hill's mean of those gives a bulk modulus of 184 GPa and a shear modulus of 58.9 GPa. These numbers may be far off, and don't count as results."]}, "run_times": {"this_property": ["r²SCAN relaxation in a fixed cell for the elastic constants, 4 runs (10 atoms, 144 k-points): from 10 s (4 steps) to 28 s (6 steps) on 16 vCPUs (AMD EPYC), summing to 63 s."]}}